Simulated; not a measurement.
{"formula": "CaYNi", "space_group": "Cmcm", "property": "optical response and colour of a metal", "method": {"name": "r²SCAN", "program": "dft", "known_error": "In our tests on 21 metals, its reflectance near 633 nm missed the measured one by 4 percentage points in the median, but by 19 to 28 in copper, TiN and AuAl₂, and in an earlier test by 38 in VN."}, "notes": ["The spectrum is that of independent particles, without local fields or spin–orbit coupling. The free electrons' damping isn't calculated, but taken as 0.1 eV. The transitions between bands are smeared by 0.1 eV, and their lifetimes, which would smooth peaks and dips, are left out.", "A reflectance is a flat surface's at normal incidence, and the colour is that of its mirror reflection in daylight. They and ε are means over polarisations. The film is free-standing and has that mean ε, and the sunlight is AM1.5G. The sphere is far smaller than the wavelength, and a value for a range is a mean over photon energy. The dip is the lowest clear local minimum from 390 to 750 nm, and its place is only rough.", "The lowest plasmon is taken as the first energy at which ε₁ rises through zero with an ε₂ under 2, or under 5 if that zero is sharp. The strongest peak of energy loss can lie far higher. Over 8 eV ε₁ often grazes zero, so the plasmon can be many eV wide, and another zero could have counted. Its energy hasn't been tested against measurement."], "values": {"unscreened_plasma_energy_of_free_electrons_eV": 3.24, "least_unscreened_plasma_energy_over_polarisations_eV": 2.66, "polarisation_of_plasmon_and_onset": "along c", "lowest_plasmon_eV": 10.75, "interband_onset_eV": null, "reflectance_percent": {"450 nm": 53, "550 nm": 59, "633 nm": 56, "650 nm": 55}, "permittivity_at_633_nm": {"ε1": -5.0, "ε2": 15}, "dip_in_reflectance": {"wavelength_nm": 670, "reflectance_percent": 54}, "interband_ε2": {"0.5 eV": 74, "0.75 eV": 44, "1 eV": 26, "1.25 eV": 25, "1.5 eV": 17, "2 eV": 14, "3 eV": 6.9, "5 eV": 3.5}, "plasmonic_quality_−ε1/ε2_at_633_nm": 0.34, "colour_CIELAB": {"L*": 81, "a*": -3, "b*": 5, "C*": 6}, "sunlight_absorbed_by_an_opaque_piece_percent": 39, "daylight_through_a_10_nm_film_percent": 35, "width_of_hyperbolic_range_eV": 0.0, "absorption_of_a_small_sphere_in_water_um2_per_um3": {"400 to 700 nm": 29, "700 to 1350 nm": 7.2}, "mean_interband_ε2_from_800_to_2500_nm": 35}, "structure": {"cell": {"a": 3.797, "b": 21.712, "c": 3.962}, "sites": [["Ca", "4c", 0, 0.1849, 0.25], ["Y", "4c", 0, 0.4327, 0.25], ["Ni", "4c", 0, 0.034, 0.25]], "relaxed_in": "r²SCAN", "starting_structure": "a calculated one from the Alexandria database"}, "ground_state": {"method": "r²SCAN", "program": "dft", "energy_above_hull_meV_per_atom": 26, "magnetic_order": "none"}, "notes_on_the_results": {"notes": ["The free electrons' plasma energy is 3.24 eV (3.3 along a, 2.7 along b and 3.7 along c). The plasmon is given for light polarised along c, where the crystal conducts best. That polarisation's ε₁ first rises through zero at 5.74 eV, but with an ε₂ of 2.7 that is too damped to count as a plasmon. With such a loss a zero counts only if its width is under a fifth of its energy, and this one's width is 1.57 eV. The lowest zero that is sharp, or has little loss, is the plasmon at 10.75 eV.", "Up to 8 eV, the mean ε₂ of the transitions between bands has a local peak of 3.8 at 6.4 eV. For light polarised along c, the ε₂ of the transitions between bands is already over 1 at 0.3 eV, the lowest energy that is looked at, so no onset is given. A clear window, in which it stays under 1 just above the plasmon, is looked for only where the plasmon lies under 5 eV.", "At 633 nm, by axis, ε is −6.2 + 16i along a, −2.2 + 11i along b and −6.5 + 17i along c. Depending on the polarisation, it reflects 59% along a, 49% along b and 60% along c, a contrast of 11 points.", "The absorption of a small sphere of it in water has no strong, clear peak between 0.5 and 5 eV, but rises to 89 μm² per μm³ by 5 eV. The sphere's plasmon needs ε₁ near −3.5 and a small ε₂.", "From 5.74 eV to 6.30 eV, ε₁ is negative for one polarisation and positive for another. But to count as hyperbolic it has to be larger in size than ε₂ in both, and no such range is 0.05 eV wide. Within that stretch it comes nearest at 5.88 eV, where ε is −1.3 + 3.4i along a, 0.47 + 3.3i along b and 0.21 + 3.1i along c."]}, "run_times": {"this_property": ["r²SCAN single point with independent-particle optics (6 atoms, 432 k-points, 76 empty bands): 11 min on 4 vCPUs (AMD EPYC)."]}}